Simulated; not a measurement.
{"formula": "KB3SeO7", "space_group": "P2_1/c", "property": "dielectric response", "method": {"name": "r²SCAN perturbation theory, at 0 K", "program": "dft", "known_error": "In our tests against measurements, in r²SCAN, electronic permittivities of main-group and closed-shell compounds were typically 4% too high (65 crystals), and static ones under 20 were 4% off (85, mostly measured at room temperature)."}, "notes": ["The indices and the reflectance, at normal incidence, hold well below the gap and above the vibrations, and the polarisability is by Clausius and Mossotti's relation. A single permittivity is a mean over directions, and the single index and the reflectance follow from the mean electronic permittivity. The principal indices are listed lowest first, and the birefringence is their spread.", "Tensors have x along a and y in the plane of a and b, and a Born tensor is that of the atom at its site's listed position, with a row for each direction of the field. An element's sites are numbered in the structure's order.", "The listed frequencies are harmonic, at Γ and transverse, with each degenerate set given once. Stability away from Γ wasn't calculated.", "The remaining notes are on the crystal's structure and ground state.", "The gap in r²SCAN is typically 20 to 30% too narrow, by our tests."], "caution": "Some of these results are doubtful; see the notes after them.", "values": {"static_permittivity": 4.26, "electronic_permittivity": 2.32, "ionic_permittivity": 1.94, "refractive_index": 1.52, "principal_refractive_indices": [1.505, 1.514, 1.551], "birefringence": 0.047, "reflectance_below_the_gap": 0.043, "electronic_polarisability_Å3_per_formula_unit": 12.9, "static_permittivity_tensor": [[4.26, 0, -0.05], [0, 4.6, 0], [-0.05, 0, 3.92]], "electronic_permittivity_tensor": [[2.29, 0, 0], [0, 2.41, 0], [0, 0, 2.26]], "born_charges_e": [{"site": "K", "mean": 1.19, "tensor": [[1.1, -0.05, 0.03], [-0.08, 1.19, 0.08], [-0.01, 0.03, 1.29]]}, {"site": "B1", "mean": 2.14, "tensor": [[0.83, -0.41, -0.14], [-0.58, 2.5, -0.69], [-0.06, -0.14, 3.08]]}, {"site": "B2", "mean": 2.16, "tensor": [[0.82, -0.5, 0], [-0.59, 2.94, 0.26], [-0.03, 0.73, 2.71]]}, {"site": "B3", "mean": 2.48, "tensor": [[3.08, 0.48, -0.02], [-0.59, 2.5, -0.42], [0.01, 0.11, 1.86]]}, {"site": "Se", "mean": 2.29, "tensor": [[2.79, 0.14, -0.02], [-0.21, 2.56, -0.11], [-0.02, -0.05, 1.52]]}, {"site": "O1", "mean": -1.6, "tensor": [[-0.55, 0.18, 0.14], [0.13, -1.77, -0.96], [0.07, -0.86, -2.47]]}, {"site": "O2", "mean": -1.44, "tensor": [[-0.56, -0.28, 0.12], [-0.31, -1.47, 0.23], [0.12, 0.41, -2.29]]}, {"site": "O3", "mean": -1.48, "tensor": [[-2.17, -0.9, -0.43], [-0.59, -1.35, 0.03], [-0.09, 0.05, -0.92]]}, {"site": "O4", "mean": -1.52, "tensor": [[-0.98, 0.14, -0.1], [0.36, -1.85, 0.69], [-0.1, 0.48, -1.72]]}, {"site": "O5", "mean": -1.55, "tensor": [[-1.01, 0.34, 0.05], [0.62, -2.4, -0.03], [0.11, -0.34, -1.25]]}, {"site": "O6", "mean": -1.13, "tensor": [[-0.95, -0.18, 0.18], [-0.22, -1.48, 0.68], [0.04, 0.16, -0.95]]}, {"site": "O7", "mean": -1.54, "tensor": [[-2.38, -0.69, 0.19], [-0.8, -1.38, 0.24], [-0.04, 0.08, -0.86]]}], "infrared_active_frequencies_cm-1": [22, 50, 55, 81, 88, 97, 110, 111, 114, 125, 125, 146, 154, 157, 158, 172, 186, 198, 202, 237, 248, 284, 289, 316, 327, 339, 341, 374, 386, 386, 455, 469, 489, 509, 528, 555, 595, 620, 639, 671, 675, 681, 692, 702, 707, 725, 767, 781, 792, 854, 866, 868, 892, 906, 945, 949, 978, 1018, 1041, 1065, 1115, 1227, 1319, 1328, 1402, 1427, 1438, 1462, 1485], "permittivity_that_each_adds": [0.11, 0.01, 0.01, 0.01, 0.06, 0.03, 0.08, 0.02, 0.0, 0.13, 0.1, 0.11, 0.07, 0.0, 0.14, 0.0, 0.01, 0.03, 0.0, 0.02, 0.0, 0.04, 0.01, 0.02, 0.0, 0.05, 0.0, 0.0, 0.03, 0.0, 0.02, 0.0, 0.01, 0.04, 0.0, 0.02, 0.0, 0.0, 0.0, 0.06, 0.0, 0.0, 0.01, 0.0, 0.0, 0.02, 0.01, 0.01, 0.0, 0.01, 0.12, 0.01, 0.01, 0.11, 0.01, 0.0, 0.03, 0.0, 0.04, 0.0, 0.04, 0.11, 0.0, 0.01, 0.0, 0.0, 0.02, 0.06, 0.01], "other_optical_frequencies_cm-1": [34, 36, 43, 50, 55, 71, 75, 86, 87, 106, 114, 116, 128, 134, 144, 144, 150, 155, 175, 185, 200, 200, 237, 249, 287, 291, 314, 330, 342, 345, 374, 389, 389, 463, 469, 489, 515, 526, 552, 595, 622, 640, 671, 675, 681, 691, 703, 708, 725, 768, 781, 790, 854, 860, 871, 878, 918, 930, 956, 978, 1018, 1049, 1055, 1114, 1228, 1319, 1335, 1403, 1425, 1442, 1480, 1536], "highest_polar_longitudinal_frequency_cm-1": 1538}, "structure": {"cell": {"a": 4.6, "b": 17.814, "c": 8.664, "beta": 96.47}, "sites": [["K", "4e", 0.1643, 0.1045, 0.423], ["B", "4e", 0.0291, 0.6886, 0.5176], ["B", "4e", 0.028, 0.7374, 0.7747], ["B", "4e", 0.2004, 0.6084, 0.7416], ["Se", "4e", 0.31, 0.0196, 0.8082], ["O", "4e", 0.0149, 0.1995, 0.1402], ["O", "4e", 0.0372, 0.246, 0.8847], ["O", "4e", 0.0378, 0.5408, 0.787], ["O", "4e", 0.1305, 0.622, 0.575], ["O", "4e", 0.1352, 0.6725, 0.8371], ["O", "4e", 0.3771, 0.5556, 0.2112], ["O", "4e", 0.4853, 0.0929, 0.7168]], "relaxed_in": "r²SCAN", "starting_structure": "a calculated one from the Materials Project"}, "ground_state": {"method": "r²SCAN", "program": "dft", "energy_above_hull_meV_per_atom": 0, "magnetic_order": "none"}, "notes_on_the_results": {"notes": ["Of the 1.94 that the ions add to the mean permittivity, 0.14 comes from the vibration at 158 cm⁻¹ (kinetic energy 80% K and 11% O). The lowest vibration that adds 0.1 or more is at 22 cm⁻¹ (37% O, 37% Se and 19% K), and adds 0.11. The polar vibrations' mean frequency, weighted by what each adds and taken over inverse squares, is 80 cm⁻¹.", "The lowest optical vibration's kinetic energy is 37% O, 37% Se and 19% K, and the highest one's 69% B and 31% O.", "The lowest vibration at Γ, at 22 cm⁻¹, is too near zero to tell whether the crystal would distort.", "The structure's symmetry forbids piezoelectricity."]}, "run_times": {"this_property": ["r²SCAN DFPT Γ-point phonons, permittivity and Born charges with their ground state (48 atoms, 18 k-points, further k-points of its own for the field's response): 8.5 min on 16 vCPUs (Intel Xeon)."]}}